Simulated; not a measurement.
{"formula": "CsTlGeSeS2", "space_group": "C2/m", "property": "relaxed structure and formation energy", "method": {"name": "r²SCAN+rVV10", "program": "our DFT code"}, "notes": ["The values with spin–orbit coupling rest on a further run, with no atom moved. All the others leave it out. In our tests on six compounds, our DFT code and VASP differed by 0.01 eV per atom on average in the coupling's effect on the formation energy.", "The hull is built from a list of measured and predicted phases of these elements, in the same method. Most of those were relaxed by a learned potential and then loosely by DFT, which in a few left the potential's cell as it was.", "Without spin–orbit coupling, which lowers free atoms of Tl, Pb, Bi and Po, the cohesive energy is too high.", "A label such as S1 counts that element's sites, in the structure's order.", "Our list of phases has no other structure of this formula, so none was compared.", "The gap in r²SCAN+rVV10 is typically 20 to 30% too narrow, by our tests."], "structure": {"cell": {"a": 13.575, "b": 6.908, "c": 9.971, "beta": 127.42}, "sites": [["Cs", "4i", 0.2142, 0, 0.843], ["Tl", "4i", 0.4074, 0, 0.6178], ["Ge", "4i", 0.1185, 0, 0.1889], ["Se", "4i", 0.1172, 0, 0.4189], ["S", "4g", 0, 0.2415, 0], ["S", "4i", 0.3044, 0, 0.2578]], "relaxed_in": "r²SCAN+rVV10", "before_relaxation": {"source": "a calculated one from the Open Quantum Materials Database", "space_group": "P-1", "cell": {"a": 7.106, "b": 7.394, "c": 9.006, "alpha": 86.73, "beta": 66.81, "gamma": 66.28}, "sites": [["Cs", "2i", 0.1072, 0.0877, 0.1655], ["Tl", "2i", 0.2938, 0.3005, 0.5958], ["Ge", "2i", 0.44, 0.4502, 0.1816], ["Se", "2i", 0.2386, 0.6885, 0.4125], ["S", "2i", 0.251, 0.5129, 0.0124], ["S", "2i", 0.461, 0.8581, 0.7575]]}}, "values": {"formation_energy_eV_per_atom": -0.822, "energy_above_hull_meV_per_atom": 0, "cohesive_energy_eV_per_atom": 3.5, "band_gap_eV": 1.99, "gap_is_direct": false, "least_direct_gap_eV": 2.34, "density_g_per_cm3": 4.95, "volume_Å3_per_atom": 30.94, "magnetic_order": "none", "formation_energy_with_spin_orbit_eV_per_atom": -0.798, "band_gap_with_spin_orbit_eV": 1.95, "least_direct_gap_with_spin_orbit_eV": 2.28, "dimensions_of_bonding": 3, "is_polar": false, "nearest_neighbours_Å": {"Ge–S": 2.18, "Ge–Se": 2.3, "Tl–S": 2.96, "Cs–S": 3.53}, "neighbours": {"Cs": "5 S (1 at 3.53, 2 at 3.56 and 2 at 3.65 Å) and 2 Se at 3.57 and 3.58 Å [2 more S at 4.38 Å]", "Tl": "2 S at 2.96 and 3.31 Å and 3 Se (1 at 3.16 and 2 at 3.47 Å) [2 more S at 3.67 Å]", "Ge": "3 S (1 at 2.18 and 2 at 2.29 Å) and 1 Se at 2.30 Å [GeS₃Se tetrahedron, angles 94 to 113°]", "Se": "1 Ge at 2.30 Å, 3 Tl (1 at 3.16 and 2 at 3.47 Å) and 2 Cs at 3.57 and 3.58 Å", "S1": "2 Ge at 2.29 Å (86° apart) and 2 Cs at 3.65 Å", "S2": "1 Ge at 2.18 Å, 2 Tl at 2.96 and 3.31 Å and 3 Cs (1 at 3.53 and 2 at 3.56 Å)"}, "shortest_distances_of_other_pairs_Å": {"Ge–Ge": 3.13, "Tl–Ge": 3.64}, "lowest_mixture_of_other_formulas": [{"formula": "Cs2Ge2S5", "space_group": "C2/c", "share_of_atoms": 0.375, "formation_energy_eV_per_atom": -0.951, "structure_is_from": "the Materials Project"}, {"formula": "Tl4GeSe4", "space_group": "C2/c", "share_of_atoms": 0.375, "formation_energy_eV_per_atom": -0.457, "structure_is_from": "the Materials Project"}, {"formula": "Cs2GeS3", "space_group": "C2/m", "share_of_atoms": 0.25, "formation_energy_eV_per_atom": -1.163, "structure_is_by_analogy": true}], "energy_above_that_mixture_meV_per_atom": -3}, "notes_on_the_results": {"notes": ["DFT reaches this structure both by itself and after a learned potential has taken the relaxation's first steps. No distortion of lower symmetry was looked for, except any that an order of spins or orbitals brings, so the crystal may be unstable against one.", "The crystal's relaxation began in space group P-1 with 12 atoms in the primitive cell, and ended within 0.03 Å of the higher symmetry of space group C2/m.", "Through its 3 Se and 2 S, Tl shares edges with 3 Tl and 1 Ge, and corners with 2 Tl (Tl–Se–Tl 170°) and 3 Ge. Through its 1 Se and 3 S, Ge shares edges with 1 Tl and 1 Ge, and corners with 3 Tl. That count leaves out Cs.", "The formation energy is relative to bcc Cs, hcp Tl, diamond Ge, trigonal Se and orthorhombic S₈.", "No moments survive from a start with parallel spins.", "The band gap is indirect, from a point near k = (0.51, 0.47, −0.11) to a point near k = (0.03, 0, 0.3). The least direct gap lies at a point near k = (0.36, 0.45, 0.14). Here k is in the reciprocal axes of the conventional cell."], "on_the_method": {"known_error": "On compounds with a large volume per atom in our tests, it missed measured formation enthalpies by 0.06 eV per atom and volumes by 1.7% on average. Its competing phases and elements may have used any of our builds. Put on one zero, their energies agreed within 0.13 meV per atom in nine of ten, but about one magnetic run in fifty ended in another state."}}, "run_times": {"relaxation_and_ground_state": ["The learned potential PET-MAD, first guess at the structure, which DFT may not use (12 atoms): 12 s on 4 vCPUs (AMD EPYC).", "Our DFT code, r²SCAN+rVV10 single point, 2 runs (12 atoms, 36 k-points, spin-polarised): 12 to 17 s each on 16 vCPUs (Intel Xeon).", "Our DFT code, r²SCAN+rVV10 single point (12 atoms, 18 k-points): 11 s on 4 vCPUs (Intel Xeon).", "Our DFT code, r²SCAN+rVV10 relaxation, 4 runs (12 atoms): from 8 s (36 k-points, 2 steps) to 21 s (120 k-points, 2 steps) on 16 vCPUs, summing to 66 s.", "Our DFT code, r²SCAN+rVV10 single point with band energies, 3 runs (12 atoms, 36 k-points): from 12 s (bands at 76 k-points) to 26 s (bands at 125 k-points) on 16 vCPUs (Intel Xeon), summing to 53 s.", "Our DFT code, r²SCAN+rVV10+SOC single point with band energies (12 atoms, 18 k-points, bands at 18 k-points): 36 s on 16 vCPUs (Intel Xeon).", "Together these used 51 vCPU-minutes."]}}